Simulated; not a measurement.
{"formula": "Li2CdSiS4", "space_group": "Pmn2_1", "property": "spin–orbit splittings at the band edges", "method": {"name": "r²SCAN with spin–orbit coupling", "program": "dft", "known_error": "In our tests on 11 semiconductors with no atom heavier than tellurium, r²SCAN's split-off energies were typically 5% under the measured ones (in Carrier and Wei, arXiv:cond-mat/0403409), while its gaps are usually too narrow, and its spin splittings have had only one test against measurement (Sakano et al., arXiv:1205.3005)."}, "notes": ["The bands, and so the gap, were made self-consistent with spin–orbit coupling, with no atom moved.", "Coordinates of k are in the reciprocal axes of the conventional cell.", "The remaining notes are on the crystal's structure and ground state.", "The gap in r²SCAN is typically 20 to 30% too narrow, by our tests."], "structure": {"cell": {"a": 7.662, "b": 6.801, "c": 6.342}, "sites": [["Li", "4b", 0.2457, 0.1702, 0], ["Cd", "2a", 0, 0.3554, 0.4998], ["Si", "2a", 0, 0.6756, 1.0006], ["S", "2a", 0, 0.3761, 0.903], ["S", "2a", 0, 0.6947, 0.3361], ["S", "4b", 0.223, 0.8282, 0.8825]], "relaxed_in": "r²SCAN", "starting_structure": "a calculated one from the Open Quantum Materials Database"}, "values": {"r²SCAN_gap_without_the_coupling_eV": 3.23, "r²SCAN_gap_with_the_coupling_eV": 3.23, "valence_top_at": "zone-boundary point k = (0, 0.5, 0)", "conduction_bottom_at": "Γ", "valence_spin_splitting_meV": 0, "valence_spin_splitting_coefficient_α_eV_Å": "under 0.05", "conduction_spin_splitting_meV": 0, "conduction_spin_splitting_coefficient_α_eV_Å": "under 0.05"}, "measured": ["Measured: band gap 3.76 eV.", "Measured: band gap 3.76 eV (orthorhombic)."], "ground_state": {"method": "r²SCAN", "program": "dft", "energy_above_hull_meV_per_atom": 0, "magnetic_order": "none"}, "notes_on_the_results": {"notes": ["Without the coupling, neither edge is a threefold level that lies clear of the other bands, so no split-off energy is given.", "Spins at the valence edge: the band's two branches lie within 1 meV of each other. Near the zone-boundary point k = (0, 0.5, 0) they have no splitting that is linear in k, or one with a coefficient under 0.05 eV Å. The fit gives about 0.008, which is too small to be resolved here.", "Spins at the conduction edge: the band's two branches lie within 1 meV of each other. Near Γ they have no splitting that is linear in k, or one with a coefficient under 0.05 eV Å. The fit gives about 0.010, which is too small to be resolved here."]}, "run_times": {"this_property": ["r²SCAN+SOC single point with band energies (16 atoms, 36 k-points, with a search for the band edges over many further k-points): 46 s on 16 vCPUs (AMD EPYC)."]}}